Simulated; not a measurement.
{"material": "amorphous Hf₇₄Sc₂₆ oxide", "nominal_atomic_percent": {"Hf": 25.78, "O": 65.16, "Sc": 9.06}, "how_its_cells_were_made": "The learned potential PET-MAD-S 1.6 cooled 6 melts of about 100 atoms (starting temperature 4300 to 4500 K) at 94 to 99 K/ps, with its pressure corrected to DFT's, to 45% of their starting temperature, and then to 300 K in a few ps. VASP, in r²SCAN+rVV10 without spin, then relaxed each glass's atoms and volume at 0 K. Springs kept the hot anions from pairing. So fast a quench leaves more disorder than a real glass has, and the composition may really crystallise or unmix.", "cell": "Number 6 of 6. One cell's values scatter about the glass's.", "atoms_in_the_cell": {"Hf": 26, "O": 64, "Sc": 8}, "structure": {"method": "A learned potential's quench, last relaxed in r²SCAN+rVV10 by our DFT code.", "cubic_cell_side_angstrom": 10.631, "positions_angstrom": {"Hf": [[6.8, 2.2, 5.1], [1.98, 1.78, 4.09], [6.65, 1.16, 1.99], [7.06, 4.5, 0.7], [2.63, 9.99, 8.81], [3.74, 2.08, 7.24], [10.53, 0.42, 1.81], [9.95, 5.62, 0.69], [7.38, 6.89, 8.97], [0.04, 7.74, 3.7], [1.89, 4.66, 6.28], [7.56, 6.42, 3.23], [9.87, 2.07, 6.43], [8.75, 1.96, 9.97], [4.59, 2.39, 10.43], [6.61, 4.12, 7.74], [1.27, 2.69, 9.53], [4.52, 6.31, 0.91], [3.39, 7.27, 3.86], [8.3, 9.75, 4.76], [5.45, 9.46, 10.24], [4.17, 7.25, 7.99], [3.85, 10.22, 2.35], [9.43, 6.46, 6.53], [9.99, 3.98, 3.7], [4.53, 9.96, 5.71]], "O": [[2.66, 6.1, 0.19], [5.44, 6.23, 4.14], [8.61, 3.11, 5.16], [6.76, 2.48, 0.36], [0.42, 4.75, 2.19], [8.91, 3.9, 0.03], [8.3, 5.3, 7.73], [0.4, 9.58, 0.46], [7.23, 0.57, 3.84], [9.36, 6.96, 2.36], [5.17, 7.37, 9.87], [0.7, 9.77, 8.14], [5.99, 6.49, 7.42], [3.62, 5.58, 2.59], [8.38, 0.68, 6.21], [7.35, 8.29, 3.89], [0.07, 1.62, 0.1], [3.21, 2.98, 5.52], [4.85, 3.16, 8.48], [3.73, 0.63, 4.23], [5.95, 9.92, 1.51], [6.44, 5.05, 9.51], [6.36, 6.18, 1.68], [8.77, 0.15, 9.05], [0.55, 3.36, 5.34], [9.08, 7.72, 8.1], [0.49, 5.71, 7.31], [0.53, 0.8, 5.53], [4.6, 1.31, 1.54], [7.06, 8.94, 9.17], [2.86, 0.05, 6.75], [5.82, 3.79, 5.89], [4.47, 9.36, 8.21], [8.21, 6.37, 0.04], [2.43, 7.94, 8.99], [3.84, 8.07, 1.78], [4.16, 7.9, 6.06], [5.47, 1.1, 6.42], [0.06, 2.13, 3.07], [7.87, 6.18, 5.25], [1.79, 8.37, 4.83], [2.99, 1.34, 9.08], [10.47, 5.88, 4.68], [2.99, 5.59, 4.97], [1.57, 7.41, 2.52], [6.58, 9.37, 6.15], [9.85, 9.7, 3.32], [1.88, 0.27, 2.53], [8.55, 0.89, 1.25], [0.75, 4.52, 10.14], [5.71, 0.66, 9.49], [8.31, 4.54, 2.58], [2.7, 2.94, 0.29], [4.57, 9.01, 3.91], [3.06, 5.64, 7.77], [3.33, 9.81, 0.12], [10.18, 2.42, 8.34], [6.04, 2.79, 3.37], [2.79, 3.22, 3.07], [7.55, 2.41, 8.12], [9.81, 8.45, 5.62], [4.91, 4.23, 0.7], [2.03, 3.2, 7.71], [0.21, 7.14, 10.31]], "Sc": [[4.38, 4.24, 4.1], [6.18, 7.36, 5.56], [1.9, 8.1, 0.65], [1.48, 6.08, 9.07], [0.95, 9.61, 6.13], [9.89, 9.13, 9.4], [7.05, 0.14, 7.91], [2.28, 4.42, 1.53]]}}, "density": {"method": "The volume that VASP's r²SCAN+rVV10 gave after the learned potential's quench.", "known_error": "It was 4% from the measured density (root mean square) in 45 oxide glasses and dense films.", "g_per_cm3": 8.33}, "thermal_conductivity": {"method": "Calculated by the harmonic theory of Allen and Feldman, in r²SCAN+rVV10 without spin, by our plane-wave PAW DFT code. That relaxed the cell's atoms again at its volume, to 0.003 eV/Å, and found its force constants by perturbation theory, at 500 eV and Γ. They were interpolated to 4×4×4 wavevectors, with the long-ranged forces of the Born charges. A mode's diffusivity sums its couplings to the others by the heat flux, and we gave that sum's delta function a Gaussian's standard deviation of 1.1 meV, which is four spacings of the lower half of the modes. The modes have Bose–Einstein statistics, and the structure is frozen at every temperature. Anharmonicity, the long free paths of sound waves, any electrons' heat and a film's interfaces are left out.", "known_error": "It usually reads low, and it failed its check on films. For about 55 bulk oxide glasses at room temperature, it gave a median 0.8 of the measured value, and 0.65 to 1.1 for eight in ten. About a quarter of those were measured as diffusivities, which we multiplied by our own heat capacities. For 19 oxide and nitride films the median was 0.8 too, but that range was 0.5 to 1.6, and it predicted the changes between one laboratory's films no better than assuming none. In–Zn and In–Ga–Zn oxides read 0.45 to 0.75, and no oxide of Hf or Zr could be checked. Other temperatures are nearly unchecked, and the cold values can be much lower still, as Si₃N₄'s was at 100 K.", "at_300_k_w_per_m_k": 0.874, "along_x_y_and_z_at_300_k_w_per_m_k": [0.894, 0.851, 0.877], "by_temperature_w_per_m_k": {"100 K": 0.418, "150 K": 0.59, "200 K": 0.718, "250 K": 0.81, "300 K": 0.874, "400 K": 0.954, "500 K": 0.998, "600 K": 1.02}}, "dielectric_response": {"method": "Perturbation theory in r²SCAN+rVV10 by our DFT code, on a shifted 2×2×2 mesh, with the ions' part from the harmonic modes at Γ. One soft mode can dominate that part in a cell.", "known_error": "These weren't themselves checked against measurements. In 356 oxide cells both constants were a median 2% above those of a method in VASP, whose static constant erred by about 25% against measured oxides. That one was 1.6 to 1.8 times too high for five of nine films with much La or Zr, and only 0.4 to 0.6 of the four highest measured constants, those of Nb₂O₅, SrTa₂O₆, LaLuO₃ and a bismuth borate.", "electronic_dielectric_constant": 4.39, "static_dielectric_constant": 18.9, "mean_born_charges_e": {"Hf": 5.02, "O": -2.52, "Sc": 3.87}}, "run_times": ["r²SCAN+rVV10 relaxation, perturbation theory with a field and Allen–Feldman sums in our DFT code (98 atoms): 698 s on 16 vCPUs (AMD EPYC)."]}